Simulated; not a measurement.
{"formula": "Sr2AlIrO6", "space_group": "Fm-3m", "property": "Bader charges", "method": {"name": "r²SCAN, with Bader's analysis of the density", "program": "our DFT code", "known_error": "In our tests on over 100 crystals, our DFT code's and VASP's mean charges of an element differed by 0.01 e in the median, and by about 0.3 e at most, in perchlorates, where our DFT code's match a calculation with all the electrons."}, "notes": ["A Bader charge is not an oxidation state: in a salt it's usually smaller, and in an alloy it also counts how the atoms share the space.", "Our own script averages the atoms' charges, and gives any maximum of the density on a bond between two like atoms of a non-metal or metalloid to those atoms.", "Electrons between the atoms, as in an electride, count as an atom's unless the density has a maximum there.", "The values leave out spin–orbit coupling.", "The remaining notes are on the crystal's structure and ground state.", "Without a U, r²SCAN can turn an insulating oxide or halide with moments into a metal.", "The magnetic orders were compared without spin–orbit coupling, which is strong on Ir, and can change which is lowest.", "r²SCAN can give a metal moments that are too large, or that the real one lacks, and can choose the wrong order."], "caution": "The crystal's structure or ground state is in some doubt; see the notes after the results.", "structure": {"cell": {"a": 7.707}, "sites": [["Sr", "8c", 0.25, 0.25, 0.25], ["Al", "4a", 0, 0, 0], ["Ir", "4b", 0.5, 0.5, 0.5], ["O", "24e", 0.2456, 0, 0]], "relaxed_in": "r²SCAN", "starting_structure": "a calculated one from the Alexandria database"}, "values": {"mean_charges_e": {"Sr": 1.63, "Al": 2.61, "Ir": 2.01, "O": -1.31}, "mean_basin_volumes_Å3": {"Sr": 15.0, "Al": 3.1, "Ir": 10.8, "O": 11.8}}, "ground_state": {"method": "r²SCAN", "program": "our DFT code", "energy_above_hull_meV_per_atom": 0, "magnetic_order": "antiferromagnetic"}, "notes_on_the_results": {"notes": ["The remaining notes are on the crystal's structure and ground state.", "The Ir ions lie on a symmetry axis and, by a rough count from the net moment, may have their d level partly filled. Uniform strains that split it led to no clearly lower state, but no run started from a Jahn–Teller distortion that alternates from ion to ion. So r²SCAN could have missed a gap that needs such a distortion, or an order of the orbitals or charges.", "By the formula's charges, its Ir has four 5d electrons, and in an octahedron spin–orbit coupling usually leaves such an ion with no moment (J = 0). So the real crystal may well have no moments on Ir, and no order of them. In our tests K₂OsBr₆ and Ba₂YIrO₆ kept their moments even with the coupling, though both are really non-magnetic (Warzanowski et al., doi:10.1103/PhysRevB.108.125120, 2023; and Hammerath et al., arXiv:1707.06027, 2017)."]}, "run_times": {"this_property": ["Our DFT code, r²SCAN single point with Bader charges (20 atoms, 512 k-points, spin-polarised): 25 s on 16 vCPUs (AMD EPYC)."]}}